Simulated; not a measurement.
{"material": "amorphous Al₆₈Hf₁₇Si₁₅ oxide", "family": "optical oxide films and glasses", "design": {"base": "Al", "second": "Si", "second_percent": 15, "third": "Hf", "third_percent": 17, "fourth": null, "fourth_percent": 0}, "nominal_atomic_percent": {"Al": 25.56, "Hf": 6.39, "O": 62.41, "Si": 5.64}, "method": "One cell of this glass, which learned potentials quenched from the melt and DFT then relaxed. One cell's values scatter about the glass's. Springs kept the hot anions from pairing. So fast a quench leaves more disorder than a real glass has, and the composition may really crystallise or unmix. VASP then calculated the cells in r²SCAN+rVV10 at one k-point, without spin. A cell counts as relaxed if no force is over 0.15 eV/Å. A learned potential proposes how the ions follow a strain or a field, and directions in which it slides are pinned. That can leave one cell's modulus a fifth too high. The moduli are Voigt's averages, an upper bound. Neighbours are counted within 1.32 times the cation's usual distance to its three nearest anions, and their means are over the cations. The mean bond length averages each kind of bond's median. The formation energy is from the elements' crystals and molecules, whose runs had their own cutoff and k-meshes, with no correction. The electrons' responses are plain r²SCAN's. The spectrum is of independent electrons on a finer mesh, with the empty bands raised by HSE06's shift. Tauc's line is fitted where α is 30,000 to 200,000 per cm, and no gap is given where it ends well below the cells' lowest transitions. The index is at 633 nm, from ε∞ in a finite field, with that spectrum's dispersion.", "check_against_measurements": {"summary": "Against measurements on dense films and bulk glasses of oxides and oxynitrides, this method's mean error, and its root-mean-square error in a change, were: density 1% low and 5% (45 cases); Young's modulus 18% low and 21% (29 cases); index 1% high and 3% (34 cases); dielectric constant κ 3% low and 37% (76 cases); Tauc gap 13% low and 23% (31 cases, and 1 with no value). Over amorphous materials of all sorts, they were 1% high and 2% for 50 bond lengths, and 1% high and 13% for 53 coordination numbers. No formation energy or thermal conductivity was compared.", "properties": {"density": {"bar": "met", "least_change_taken_as_resolved": "12%"}, "Young's modulus": {"bar": "missed, with an error in a change of 21% (23% among films), against a bar of 11% and 64% for predicting no change", "least_change_taken_as_resolved": "26%"}, "refractive index": {"bar": "missed, with an error in a change of 4.1% among films, against a bar of 3.5% and 19% for predicting no change", "least_change_taken_as_resolved": "7%"}, "dielectric constant κ": {"bar": "missed, with an error in a change of 37% (45% among films), against a bar of 15% and 90% for predicting no change", "least_change_taken_as_resolved": "57%"}, "Tauc gap": {"bar": "missed, with an error in a change of 23%, against a bar of 9% and 39% for predicting no change", "least_change_taken_as_resolved": "26%"}, "mean bond length": {"bar": "missed, with an error in a change of 2.7% among films, against a bar of 2% and 22% for predicting no change", "least_change_taken_as_resolved": "4%"}, "mean coordination number": {"bar": "missed, with an error in a change of 13% (15% among films), against a bar of 10% and 69% for predicting no change", "least_change_taken_as_resolved": "17%"}}}, "atoms_in_the_cell": {"Al": 26, "Hf": 6, "O": 63, "Si": 6}, "density_g_per_cm3": 4.407, "youngs_modulus_gpa": 153.201, "mean_coordination": 4.842, "mean_bond_length_angstrom": 1.856, "formation_energy_ev_per_atom": -3.256, "static_dielectric_constant": 10.162, "refractive_index": 1.749, "tauc_gap_ev": 5.799, "bulk_modulus_gpa": 127.32, "shear_modulus_gpa": 58.948, "electronic_dielectric_constant": 3.005, "hse06_gap_between_levels_at_gamma_ev": 5.302, "failures": [], "structure_from_the_learned_potential": {"cubic_cell_side_angstrom": 10.383, "positions_angstrom": {"Al": [[7.349, 7.894, 3.095], [7.757, 5.947, 9.795], [6.747, 2.29, 5.946], [2.091, 7.624, 7.991], [0.603, 4.712, 2.905], [6.994, 2.721, 8.843], [3.62, 1.401, 1.545], [10.141, 2.55, 6.119], [1.764, 4.934, 8.691], [4.957, 8.255, 6.435], [3.27, 4.642, 4.533], [1.868, 1.933, 3.7], [6.026, 5.347, 4.889], [6.342, 2.454, 3.209], [9.709, 8.417, 4.392], [8.262, 4.488, 7.104], [0.491, 5.697, 5.832], [9.868, 6.853, 1.288], [0.046, 9.602, 7.095], [2.683, 6.473, 0.875], [4.649, 4.119, 7.467], [4.754, 6.793, 9.159], [9.233, 0.974, 4.237], [2.425, 9.244, 5.161], [9.552, 1.874, 9.126], [4.574, 0.74, 9.444]], "Hf": [[8.496, 0.394, 1.303], [1.315, 9.351, 2.18], [5.225, 3.9, 0.544], [7.835, 7.267, 6.375], [7.6, 10.021, 8.28], [5.525, 8.761, 0.705]], "O": [[2.831, 0.579, 4.755], [7.958, 1.524, 10.001], [7.668, 5.348, 5.692], [6.834, 3.85, 2.07], [4.355, 4.83, 5.912], [9.96, 0.041, 2.66], [7.006, 6.096, 3.333], [5.665, 1.22, 4.784], [8.367, 5.771, 1.165], [3.7, 8.1, 4.782], [1.505, 5.166, 4.433], [1.482, 6.024, 7.255], [1.166, 1.993, 7.051], [6.386, 7.179, 9.95], [5.935, 9.958, 9.478], [8.019, 5.952, 8.039], [2.131, 6.429, 9.532], [9.98, 4.285, 6.371], [1.635, 8.828, 6.608], [3.065, 0.901, 8.59], [1.044, 3.177, 2.152], [2.841, 2.495, 0.436], [7.274, 9.258, 1.771], [6.312, 3.541, 4.591], [7.849, 1.417, 2.988], [6.79, 1.258, 7.486], [4.333, 9.901, 6.362], [8.739, 3.156, 8.235], [0.407, 8.411, 0.731], [0.976, 5.936, 1.672], [3.133, 3.053, 3.921], [5.064, 2.231, 1.987], [9.079, 8.512, 7.773], [0.894, 8.808, 8.752], [0.318, 2.034, 4.483], [9.798, 9.995, 5.387], [7.872, 8.505, 4.644], [3.822, 5.132, 1.087], [9.433, 6.905, 9.879], [6.558, 8.671, 7.244], [2.89, 3.669, 8.045], [6.419, 3.614, 7.256], [5.872, 6.986, 5.642], [2.852, 7.72, 2.315], [0.177, 1.612, 0.188], [6.965, 4.288, 9.899], [8.815, 9.516, 10.026], [3.946, 2.142, 6.543], [9.58, 0.596, 7.922], [4.151, 10.373, 0.679], [3.994, 7.638, 0.137], [4.748, 5.095, 8.925], [2.225, 0.749, 2.375], [0.851, 3.925, 9.806], [1.141, 8.731, 4.003], [9.246, 7.668, 2.763], [8.49, 2.033, 5.57], [3.931, 7.607, 7.782], [9.847, 7.072, 5.552], [5.296, 2.36, 9.51], [5.424, 8.049, 2.724], [9.279, 4.584, 3.23], [4.308, 5.799, 3.652]], "Si": [[2.654, 2.093, 7.612], [4.081, 7.375, 3.375], [9.908, 8.409, 9.509], [4.273, 0.881, 5.538], [7.901, 4.997, 2.522], [1.253, 2.83, 0.556]]}}, "structure_relaxed_by_dft": {"cubic_cell_side_angstrom": 10.357, "positions_angstrom": {"Al": [[7.334, 7.893, 3.08], [7.749, 5.929, 9.764], [6.719, 2.291, 5.919], [2.086, 7.597, 7.984], [0.603, 4.695, 2.906], [6.978, 2.712, 8.806], [3.609, 1.388, 1.534], [10.098, 2.543, 6.108], [1.726, 4.91, 8.672], [4.945, 8.241, 6.432], [3.268, 4.627, 4.528], [1.862, 1.922, 3.702], [5.993, 5.342, 4.871], [6.317, 2.451, 3.189], [9.691, 8.411, 4.375], [8.234, 4.482, 7.07], [0.489, 5.69, 5.813], [9.849, 6.835, 1.283], [0.065, 9.589, 7.082], [2.679, 6.455, 0.875], [4.638, 4.099, 7.457], [4.747, 6.771, 9.148], [9.203, 0.967, 4.219], [2.413, 9.224, 5.153], [9.545, 1.898, 9.105], [4.565, 0.717, 9.4]], "Hf": [[8.496, 0.415, 1.288], [1.328, 9.313, 2.171], [5.218, 3.892, 0.525], [7.814, 7.255, 6.352], [7.596, 10.013, 8.26], [5.523, 8.743, 0.706]], "O": [[2.807, 0.588, 4.772], [7.935, 1.523, 9.952], [7.642, 5.342, 5.66], [6.812, 3.848, 2.063], [4.335, 4.826, 5.912], [9.933, 0.024, 2.666], [6.981, 6.1, 3.318], [5.645, 1.217, 4.752], [8.348, 5.762, 1.158], [3.695, 8.091, 4.779], [1.508, 5.158, 4.423], [1.47, 6.005, 7.239], [1.166, 2.009, 7.024], [6.376, 7.158, 9.93], [5.938, 9.939, 9.458], [8.001, 5.945, 8.009], [2.11, 6.396, 9.518], [9.95, 4.282, 6.34], [1.632, 8.791, 6.596], [3.042, 0.879, 8.565], [1.036, 3.159, 2.154], [2.816, 2.476, 0.428], [7.268, 9.24, 1.762], [6.272, 3.537, 4.572], [7.828, 1.419, 2.973], [6.76, 1.256, 7.453], [4.332, 9.887, 6.362], [8.717, 3.14, 8.18], [0.413, 8.385, 0.724], [0.98, 5.908, 1.666], [3.131, 3.042, 3.909], [5.057, 2.212, 1.96], [9.073, 8.496, 7.758], [0.909, 8.792, 8.739], [0.311, 2.028, 4.473], [9.787, 9.975, 5.383], [7.855, 8.512, 4.63], [3.821, 5.12, 1.096], [9.42, 6.877, 9.844], [6.546, 8.653, 7.24], [2.882, 3.663, 8.055], [6.407, 3.615, 7.231], [5.856, 6.98, 5.628], [2.838, 7.695, 2.321], [0.139, 1.573, 0.232], [6.975, 4.265, 9.87], [8.79, 9.488, 10.008], [3.953, 2.153, 6.545], [9.577, 0.607, 7.911], [4.137, 10.338, 0.665], [3.98, 7.62, 0.142], [4.754, 5.072, 8.916], [2.229, 0.735, 2.387], [0.793, 3.853, 9.747], [1.141, 8.705, 3.997], [9.229, 7.648, 2.757], [8.456, 2.027, 5.543], [3.92, 7.582, 7.774], [9.822, 7.063, 5.534], [5.273, 2.348, 9.459], [5.41, 8.047, 2.724], [9.256, 4.568, 3.226], [4.312, 5.784, 3.656]], "Si": [[2.647, 2.092, 7.606], [4.075, 7.359, 3.375], [9.886, 8.386, 9.477], [4.264, 0.887, 5.53], [7.878, 4.993, 2.519], [1.228, 2.798, 0.563]]}}, "run_times": ["melt and quench on the learned potential PET-MAD-S 1.6 (with VASP's single points, to correct its pressure), 6 runs (101 to 104 atoms): 3,765 to 10,303 s each on 4 vCPUs (AMD EPYC, Intel Xeon).", "r²SCAN+rVV10 relaxation in VASP, 6 runs (101 to 104 atoms): 305 to 1,709 s each on 16 vCPUs (AMD EPYC).", "r²SCAN response to a field in VASP, 4 runs (101 to 104 atoms): 900 to 1,355 s each on 16 vCPUs (AMD EPYC, Intel Xeon).", "r²SCAN+rVV10 force constants in VASP, 4 runs (101 to 104 atoms): 488 to 834 s each on 16 vCPUs (AMD EPYC).", "r²SCAN+rVV10 elastic constants in VASP, 6 runs (101 to 104 atoms): 801 to 1,165 s each on 16 vCPUs (AMD EPYC).", "HSE06 levels in VASP, 4 runs (101 to 104 atoms): 133 to 155 s each on 16 vCPUs (AMD EPYC).", "r²SCAN optical spectrum in VASP, 4 runs (101 to 104 atoms): 442 to 1,004 s each on 16 vCPUs (AMD EPYC)."]}